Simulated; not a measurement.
{"formula": "C4H2O3", "space_group": "P2_12_12_1", "property": "phonon spectrum", "method": {"name": "harmonic phonons by finite displacements in r²SCAN+rVV10", "program": "The DFT code for the forces and phonopy 4.13 for the interpolation, with our own scripts for the force constants and sums", "known_error": "In our tests of r²SCAN on insulators without moments, the highest optical frequency at Γ, without any longitudinal shift, was typically 1.3% from the measured one (91 crystals) and the entropy at 298 K 1.2% (62), with nine in ten within about 6 and 4%, but one soft polar mode was 30% too low."}, "notes": ["The force constants are from frozen waves at 8 distinct wavevectors, on a superlattice that is at least 10 Å across.", "The LO–TO splitting is from Born charges and ε∞ found by perturbation theory with r²SCAN.", "The sums over the modes are given whether or not the crystal survives to each temperature, and leave out anharmonicity and thermal expansion.", "The low modes, which move whole molecules or free atoms against one another, weren't tested against measurement.", "An instability between the calculated wavevectors could be missed, as could a weak one to a uniform strain.", "The Debye temperature is that of a Debye spectrum with the same mean frequency, and can lie far from the usual one, which rests on the sound waves.", "A negative frequency is an imaginary one.", "Wavevectors q are in the reciprocal axes of the conventional cell.", "The remaining notes are on the crystal's structure and ground state.", "In a crystal of molecules, the gap in r²SCAN+rVV10 was typically 35 to 45% narrower than by G₀W₀ in our tests."], "caution": "Some of these results are doubtful; see the notes after them.", "structure": {"cell": {"a": 5.231, "b": 6.825, "c": 10.91}, "sites": [["C", "4a", 0.0573, 0.0499, 0.4762], ["C", "4a", 0.1222, 0.9403, 0.8359], ["C", "4a", 0.162, 0.1822, 0.2952], ["C", "4a", 0.1841, 0.019, 0.9436], ["H", "4a", 0.0491, 0.4562, 0.7179], ["H", "4a", 0.076, 0.1161, 1.0019], ["O", "4a", 0.0269, 0.6755, 0.1154], ["O", "4a", 0.0751, 0.514, 0.937], ["O", "4a", 0.1332, 0.2759, 0.2034]], "relaxed_in": "r²SCAN+rVV10", "starting_structure": "a measured one from the Crystallography Open Database"}, "values": {"has_imaginary_modes": null, "highest_frequency_cm-1": 3279, "optical_frequencies_at_gamma_cm-1": [36, 41, 52, 53, 54, 68, 70, 74, 84, 84, 94, 95, 99, 105, 112, 114, 115, 130, 135, 141, 147, 195, 196, 211, 212, 276, 278, 282, 283, 403, 406, 406, 411, 563, 564, 568, 568, 637, 640, 645, 648, 651, 653, 654, 655, 690, 692, 698, 698, 781, 782, 782, 783, 854, 858, 858, 867, 880, 883, 884, 887, 888, 889, 890, 893, 989, 990, 992, 993, 1051, 1057, 1057, 1058, 1062, 1066, 1070, 1070, 1264, 1266, 1274, 1278, 1314, 1316, 1319, 1319, 1634, 1634, 1634, 1635, 1762, 1775, 1787, 1796, 1847, 1858, 1866, 1872, 3252, 3252, 3254, 3254, 3279, 3279, 3279, 3279], "frequencies_at_zone_boundary_cm-1": {"q = (0, 0, 1/2)": [20, 20, 22, 22, 54, 54, 56, 56, 66, 66, 80, 80, 91, 91, 93, 93, 109, 109, 111, 111, 134, 134, 147, 147, 197, 197, 211, 211, 277, 277, 283, 283, 405, 405, 408, 408, 566, 566, 566, 566, 638, 638, 646, 646, 652, 652, 655, 655, 694, 694, 702, 702, 782, 782, 782, 782, 856, 856, 866, 866, 880, 880, 887, 887, 890, 890, 898, 898, 989, 989, 992, 992, 1052, 1052, 1061, 1061, 1064, 1064, 1070, 1070, 1265, 1265, 1276, 1276, 1317, 1317, 1318, 1318, 1634, 1634, 1635, 1635, 1771, 1771, 1814, 1814, 1855, 1855, 1869, 1869, 3252, 3252, 3254, 3254, 3279, 3279, 3279, 3279], "q = (1/2, 0, 0)": [27, 27, 56, 56, 64, 64, 68, 68, 83, 83, 84, 84, 88, 88, 94, 94, 105, 105, 109, 109, 139, 139, 144, 144, 196, 196, 209, 209, 281, 281, 283, 283, 408, 408, 411, 411, 562, 562, 566, 566, 640, 640, 642, 642, 649, 649, 654, 654, 691, 691, 696, 696, 780, 780, 783, 783, 859, 859, 864, 864, 880, 880, 883, 883, 887, 887, 890, 890, 990, 990, 992, 992, 1057, 1057, 1061, 1061, 1067, 1067, 1071, 1071, 1272, 1272, 1283, 1283, 1314, 1314, 1320, 1320, 1634, 1634, 1635, 1635, 1776, 1776, 1783, 1783, 1855, 1855, 1860, 1860, 3253, 3253, 3253, 3253, 3279, 3279, 3279, 3279], "q = (0, 1/2, 0)": [28, 28, 37, 37, 58, 58, 63, 63, 74, 74, 78, 78, 83, 83, 92, 92, 103, 103, 111, 111, 135, 135, 149, 149, 205, 205, 205, 205, 277, 277, 284, 284, 405, 405, 409, 409, 563, 563, 568, 568, 641, 641, 644, 644, 651, 651, 655, 655, 691, 691, 697, 697, 780, 780, 784, 784, 856, 856, 868, 868, 881, 881, 888, 888, 890, 890, 891, 891, 990, 990, 991, 991, 1055, 1055, 1058, 1058, 1065, 1065, 1070, 1070, 1266, 1266, 1277, 1277, 1315, 1315, 1319, 1319, 1634, 1634, 1635, 1635, 1768, 1768, 1793, 1793, 1857, 1857, 1863, 1863, 3252, 3252, 3254, 3254, 3279, 3279, 3279, 3279], "q = (1/2, 1/2, 0)": [33, 33, 57, 57, 57, 57, 68, 68, 83, 83, 87, 87, 90, 90, 99, 99, 106, 106, 113, 113, 138, 138, 140, 140, 201, 201, 205, 205, 280, 280, 283, 283, 407, 407, 411, 411, 562, 562, 566, 566, 641, 641, 641, 641, 651, 651, 651, 651, 691, 691, 695, 695, 781, 781, 782, 782, 860, 860, 863, 863, 879, 879, 886, 886, 888, 888, 889, 889, 990, 990, 991, 991, 1057, 1057, 1059, 1059, 1069, 1069, 1070, 1070, 1276, 1276, 1279, 1279, 1314, 1314, 1319, 1319, 1634, 1634, 1635, 1635, 1774, 1774, 1783, 1783, 1855, 1855, 1858, 1858, 3253, 3253, 3253, 3253, 3279, 3279, 3279, 3279], "q = (0, 1/2, 1/2)": [34, 34, 37, 37, 56, 56, 62, 62, 67, 67, 76, 76, 92, 92, 100, 100, 102, 102, 105, 105, 140, 140, 142, 142, 205, 205, 206, 206, 277, 277, 284, 284, 407, 407, 407, 407, 565, 565, 566, 566, 642, 642, 643, 643, 652, 652, 655, 655, 693, 693, 696, 696, 780, 780, 783, 783, 858, 858, 864, 864, 881, 881, 886, 886, 891, 891, 894, 894, 991, 991, 991, 991, 1056, 1056, 1056, 1056, 1065, 1065, 1070, 1070, 1266, 1266, 1276, 1276, 1316, 1316, 1319, 1319, 1634, 1634, 1635, 1635, 1771, 1771, 1795, 1795, 1858, 1858, 1862, 1862, 3252, 3252, 3254, 3254, 3279, 3279, 3279, 3279], "q = (1/2, 0, 1/2)": [44, 44, 52, 52, 64, 64, 72, 72, 80, 80, 81, 81, 92, 92, 96, 96, 99, 99, 109, 109, 139, 139, 144, 144, 196, 196, 210, 210, 281, 281, 282, 282, 408, 408, 409, 409, 564, 564, 565, 565, 640, 640, 642, 642, 648, 648, 655, 655, 693, 693, 694, 694, 780, 780, 783, 783, 859, 859, 865, 865, 880, 880, 882, 882, 888, 888, 890, 890, 990, 990, 991, 991, 1057, 1057, 1059, 1059, 1068, 1068, 1071, 1071, 1273, 1273, 1281, 1281, 1317, 1317, 1318, 1318, 1634, 1634, 1635, 1635, 1777, 1777, 1784, 1784, 1857, 1857, 1857, 1857, 3253, 3253, 3253, 3253, 3279, 3279, 3279, 3279], "q = (1/2, 1/2, 1/2)": [47, 47, 47, 47, 64, 64, 64, 64, 84, 84, 84, 84, 97, 97, 97, 97, 111, 111, 111, 111, 138, 138, 138, 138, 203, 203, 203, 203, 281, 281, 281, 281, 408, 408, 408, 408, 564, 564, 564, 564, 641, 641, 641, 641, 651, 651, 651, 651, 694, 694, 694, 694, 781, 781, 781, 781, 862, 862, 862, 862, 881, 881, 881, 881, 890, 890, 890, 890, 991, 991, 991, 991, 1058, 1058, 1058, 1058, 1070, 1070, 1070, 1070, 1277, 1277, 1277, 1277, 1317, 1317, 1317, 1317, 1634, 1634, 1634, 1634, 1779, 1779, 1779, 1779, 1856, 1856, 1856, 1856, 3253, 3253, 3253, 3253, 3279, 3279, 3279, 3279]}, "dispersion_cm-1": {"(ζ, 0, 0)": {"ζ = 0": [0, 0, 0, 36, 41, 52, 53, 54, 69, 70, 74, 84, 84, 94, 95, 99, 105, "…", 3254, 3279, 3279, 3279, 3279], "ζ = 1/4*": [-10, 32, 35, 48, 52, 58, 63, 73, 73, 78, 81, 83, 85, 85, 95, "…", 3254, 3279, 3279, 3279, 3279], "ζ = 1/2": [27, 27, 56, 56, 64, 64, 68, 68, 83, 83, 84, 84, 88, 88, 93, 93, 105, 105, 109, 109, 139, 139, 144, 144, 196, 196, 209, 209, 281, 281, "…", 1855, 1855, 1860, 1860, 3253, 3253, 3253, 3253, 3279, 3279, 3279, 3279]}, "(0, ζ, 0)": {"ζ = 0": [0, 0, 0, 36, 41, 52, 53, 55, 69, 70, 74, 84, 84, 94, 95, 99, 105, 113, "…", 3254, 3255, 3279, 3279, 3279, 3279], "ζ = 1/4*": [14, 19, 34, 43, 44, 49, 55, 61, 67, 71, 76, 78, 87, 95, 97, "…", 3254, 3254, 3279, 3279, 3279, 3279], "ζ = 1/2": [28, 28, 37, 37, 58, 58, 63, 63, 74, 74, 78, 78, 83, 83, 92, 92, 103, 103, 111, 111, 135, 135, 149, 149, 205, 205, 205, 205, 277, 277, "…", 1863, 1863, 3252, 3252, 3254, 3254, 3279, 3279, 3279, 3279]}, "(0, 0, ζ)": {"ζ = 0": [0, 0, 0, 40, 41, 52, 53, 54, 69, 70, 74, 84, 86, 94, 95, 99, 105, "…", 3254, 3255, 3279, 3279, 3279, 3279], "ζ = 1/4*": [8, 9, 28, 33, 37, 54, 55, 56, 66, 72, 77, 86, 87, 89, 95, "…", 3252, 3254, 3255, 3279, 3279, 3279, 3279], "ζ = 1/2": [20, 20, 22, 22, 54, 54, 56, 56, 66, 66, 80, 80, 91, 91, 93, 93, 109, 109, 111, 111, 134, 134, 147, 147, 197, 197, 211, 211, 277, 277, "…", 1869, 1869, 3252, 3252, 3255, 3255, 3279, 3279, 3279, 3279]}}, "density_of_states": {"bin_width_cm-1": 200, "percent_of_modes": [23, 6, 7, 15, 15, 7, 7, 0, 7, 4, 0, 0, 0, 0, 0, 0, 7]}, "mean_frequency_cm-1": 922, "mean_frequency_by_element_cm-1": {"C": 879, "H": 1628, "O": 509}, "debye_temperature_of_the_mean_frequency_K": 1769, "widest_gap_cm-1": 1377, "branch_groups": [{"branches": 36, "range_cm-1": [0, 411], "kinetic_energy_percent": {"O": 58, "C": 37}}, {"branches": 44, "range_cm-1": [562, 1071], "kinetic_energy_percent": {"C": 46, "H": 28, "O": 26}}, {"branches": 8, "range_cm-1": [1264, 1321], "kinetic_energy_percent": {"C": 60, "H": 30}}, {"branches": 4, "range_cm-1": [1634, 1635], "kinetic_energy_percent": {"C": 92}}, {"branches": 8, "range_cm-1": [1762, 1875], "kinetic_energy_percent": {"C": 65, "O": 34}}, {"branches": 8, "range_cm-1": [3252, 3279], "kinetic_energy_percent": {"H": 91}}], "zero_point_energy_meV_per_atom": 171.5, "vibrational_free_energy_meV_per_atom": {"50 K": 171, "100 K": 169, "200 K": 161, "298 K": 148, "600 K": 87, "1000 K": -35}, "vibrational_entropy_J_per_K_mol_atoms": {"50 K": 2.4, "100 K": 5.6, "200 K": 10.4, "298 K": 14.3, "600 K": 24.3, "1000 K": 34.0}, "isochoric_heat_capacity_J_per_K_mol_atoms": {"50 K": 3.5, "100 K": 5.7, "200 K": 8.5, "298 K": 11.3, "600 K": 17.2, "1000 K": 20.7}, "isochoric_specific_heat_at_298_K_J_per_g_K": 1.03, "mean_on_site_force_constant_N_per_m": {"C": 837, "H": 231, "O": 479}, "rms_displacement_along_one_axis_at_298_K_Å": null, "rms_displacement_along_one_axis_at_0_K_Å": null, "rms_displacement_by_axis_at_298_K_Å": null}, "ground_state": {"method": "r²SCAN+rVV10", "program": "dft", "energy_above_hull_meV_per_atom": 284, "magnetic_order": "none"}, "notes_on_the_results": {"notes": ["No mode is imaginary at the wavevectors that were calculated. Between them the interpolation dips to 17i cm⁻¹ in a few modes, which is probably its own error. Calculated directly at q = (1/6, 0, 0), where it gave 17i, the lowest mode is 10 cm⁻¹.", "The mode of 20 cm⁻¹ at q = (0, 0, 1/2) is within the calculation's noise of zero, and so might be imaginary.", "The optical frequencies at Γ are without the shift of the longitudinal modes, which takes none above the highest.", "The zone's boundary is listed only where a wave doubles the cell. The softest mode there has 49% of its kinetic energy on C and 47% on O. H moves furthest.", "The displacements are unsettled and may be far off, and the sums at 50 to 200 K are less sure than the rest, since they rest on the longest waves, which the interpolation makes too soft.", "The groups of branches leave out the narrower gaps.", "The dispersion's lines are in the reciprocal axes of the conventional cell, and run from Γ up to the wave that doubles the primitive cell. A point with * is interpolated, which is least sure for the lowest branches, and can make a real mode imaginary. At ζ = 0 the longitudinal modes have their shift for that direction. Here the interpolation may well make the lowest modes too soft. Only the lowest and the highest modes are listed, and … stands for the rest.", "The remaining notes are on the crystal's structure and ground state.", "Its volume ends 6% smaller than in the measured structure from which it began. The calculation leaves out thermal and zero-point expansion."]}, "run_times": {"this_property": ["r²SCAN+rVV10 single point, 274 runs: from 16 s (36 atoms, 72 k-points) to 16 min (216 atoms, 12 k-points) on 16 vCPUs, summing to 12 h.", "r²SCAN DFPT permittivity and Born charges with their ground state (36 atoms, 36 k-points): 2.1 min on 16 vCPUs (AMD EPYC).", "phonopy, phonon spectrum and thermal properties from given force constants (36 atoms): 19 s on 4 vCPUs (Intel Xeon).", "phonopy, phonon density of states from given force constants (36 atoms): 3 s on 4 vCPUs (AMD EPYC).", "phonopy, phonon dispersion from given force constants (36 atoms): 2 s on 4 vCPUs (AMD EPYC).", "Together these used 198 vCPU-hours."]}}